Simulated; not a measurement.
{"series": "Capture at the levels of P_Si–S_O in α-quartz SiO₂", "what_changes": "the charge", "about": "These values are gathered from the members' own records, and the series may have further members that aren't given here. A pair of members is compared in the methods that have both. The methods disagree on it if two put it in opposite orders, each by more than any stated margin, and it's otherwise too close to tell if one is within that margin. Signs are counted likewise. A percentage is null where the mean size is within the margin. Agreement between methods doesn't show that they're right.", "quantities": [{"quantity": "the level above the valence band, in eV", "methods_and_checks": ["DFT, in supercells of 120 to 224 sites, with the screened hybrid HSE06, r²SCAN with 1/ε∞ of exact exchange (DD-r²SCAN), the middle-range hybrid HISS and plain r²SCAN. Each has its own band edges and its own curves, along the line between the two charges' minima. A small v is a vacancy. HSE06's levels passed their lab check, missing 55 measured ones, mostly in Si, Ge and GaN, by 0.13 eV on average (10% of the gap), while HISS's and r²SCAN's failed it. HSE06's differences within a host missed by 0.14 eV, nearly their own mean size, its only three in oxides were about 0.4 eV too shallow, and no gate oxide or silicon nitride was checked."], "members": [{"member": "(+2/+1)", "note": "Its own record has further notes. It's outside the gap in r²SCAN.", "HSE06": 0.08, "DD-r²SCAN": 1.65, "HISS": 0.66, "r²SCAN": -0.61}, {"member": "(+1/0)", "note": "0 is never the stable charge. Its own record has further notes.", "HSE06": 5.78, "DD-r²SCAN": 7.55, "HISS": 6.6, "r²SCAN": 4.83}, {"member": "(0/-1)", "note": "0 is never the stable charge. Its own record has further notes. In P_Si–S_O(-1), S has left its site.", "HSE06": 5.57, "HISS": 6.35, "r²SCAN": 4.73}], "agreement": {"margin": 0.03, "all methods": {"on_each_pair's_order": {"agree": 3, "disagree": 0}}, "HISS against HSE06": {"on_each_member's_sign": {"agree": 3, "disagree": 0}, "on_each_pair's_order": {"agree": 3, "disagree": 0}, "mean_difference": 0.727, "mean_absolute_difference_as_percent_of_the_mean_size": 19.1, "mean_absolute_difference_in_changes_between_members_as_percent_of_their_mean_size": 4.2}, "r²SCAN against HSE06": {"on_each_pair's_order": {"agree": 3, "disagree": 0}, "mean_difference": -0.827, "mean_absolute_difference_as_percent_of_the_mean_size": 21.7, "mean_absolute_difference_in_changes_between_members_as_percent_of_their_mean_size": 4.6}, "DD-r²SCAN against HSE06": {"on_each_member's_sign": {"disagree": 0}, "on_each_pair's_order": {"disagree": 0}, "mean_difference": 1.67, "mean_absolute_difference_as_percent_of_the_mean_size": 57.0, "mean_absolute_difference_in_changes_between_members_as_percent_of_their_mean_size": 3.5}}}, {"quantity": "the mean of the two charges' relaxation energies, in eV", "methods_and_checks": ["DFT, in supercells of 120 to 224 sites, with the screened hybrid HSE06, r²SCAN with 1/ε∞ of exact exchange (DD-r²SCAN), the middle-range hybrid HISS and plain r²SCAN. Each has its own band edges and its own curves, along the line between the two charges' minima. A small v is a vacancy. These missed their lab check: 20 in HSE06, mostly in GaN, were too large by 0.17 eV on average (53% of their mean), as an offset and not a factor, though changes within a host were good to 28%."], "members": [{"member": "(+2/+1)", "note": "Its own record has further notes. r²SCAN's rests on an extended curve.", "HSE06": 1.04, "DD-r²SCAN": 1.19, "HISS": 1.16}, {"member": "(+1/0)", "note": "0 is never the stable charge. Its own record has further notes. HSE06's, HISS's and r²SCAN's rest on an extended curve.", "HSE06": 2.52, "DD-r²SCAN": 2.71, "HISS": 2.72, "r²SCAN": 2.53}, {"member": "(0/-1)", "note": "0 is never the stable charge. Its own record has further notes. In P_Si–S_O(-1), S has left its site.", "HSE06": 1.81, "HISS": 1.93, "r²SCAN": 1.75}]}, {"quantity": "the classical barrier to capturing an electron, in eV, where the level is in the gap and the curves give one under 2.5", "methods_and_checks": ["DFT, in supercells of 120 to 224 sites, with the screened hybrid HSE06, r²SCAN with 1/ε∞ of exact exchange (DD-r²SCAN), the middle-range hybrid HISS and plain r²SCAN. Each has its own band edges and its own curves, along the line between the two charges' minima. A small v is a vacancy. These missed their lab check: half of 16 in HSE06 were 0.12 to 2.3 eV where the measured activation energy is under 0.09, so a high one doesn't show that the real capture is slow."], "members": [{"member": "(+2/+1)", "note": "Its own record has further notes. HSE06's is over 2.5."}, {"member": "(+1/0)", "note": "0 is never the stable charge. Its own record has further notes. HSE06's, DD-r²SCAN's, HISS's and r²SCAN's rest on an extended curve.", "HSE06": 0.02, "DD-r²SCAN": 0.02, "HISS": 0.01, "r²SCAN": 0.07}, {"member": "(0/-1)", "note": "0 is never the stable charge. Its own record has further notes. In P_Si–S_O(-1), S has left its site. HSE06's rests on an extended curve.", "HSE06": 0.02, "HISS": 0.04, "r²SCAN": 0.0}], "agreement": {"margin": 0.03, "all methods": {"on_each_member's_sign": {"agree": 0, "disagree": 0}, "on_each_pair's_order": {"agree": 0, "disagree": 0}}, "HISS against HSE06": {"on_each_member's_sign": {"agree": 0, "disagree": 0}, "on_each_pair's_order": {"agree": 0, "disagree": 0}, "mean_difference": 0.005, "mean_absolute_difference_as_percent_of_the_mean_size": null, "mean_absolute_difference_in_changes_between_members_as_percent_of_their_mean_size": null}, "r²SCAN against HSE06": {"on_each_member's_sign": {"agree": 0, "disagree": 0}, "on_each_pair's_order": {"agree": 0, "disagree": 0}, "mean_difference": 0.015, "mean_absolute_difference_as_percent_of_the_mean_size": null, "mean_absolute_difference_in_changes_between_members_as_percent_of_their_mean_size": null}}}, {"quantity": "the classical barrier to capturing a hole, in eV, where the level is in the gap and the curves give one under 2.5", "methods_and_checks": ["DFT, in supercells of 120 to 224 sites, with the screened hybrid HSE06, r²SCAN with 1/ε∞ of exact exchange (DD-r²SCAN), the middle-range hybrid HISS and plain r²SCAN. Each has its own band edges and its own curves, along the line between the two charges' minima. A small v is a vacancy. These missed their lab check: half of 16 in HSE06 were 0.12 to 2.3 eV where the measured activation energy is under 0.09, so a high one doesn't show that the real capture is slow."], "members": [{"member": "(+2/+1)", "note": "Its own record has further notes.", "DD-r²SCAN": 0.06, "HISS": 0.05}, {"member": "(+1/0)", "note": "0 is never the stable charge. Its own record has further notes."}, {"member": "(0/-1)", "note": "0 is never the stable charge. Its own record has further notes. In P_Si–S_O(-1), S has left its site. HSE06's is over 2.5."}]}]}